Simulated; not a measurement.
{"formula": "Y3Cu4In7", "space_group": "C2/m", "property": "electric field gradients and quadrupole couplings", "method": {"name": "r²SCAN", "program": "dft", "known_error": "In our tests on 74 crystals, 83 quadrupole couplings of various elements lay typically 10% from the measured ones, and within 25% four times in five, though small ones can be far off."}, "notes": ["The gradients are for atoms at rest. Vzz is the tensor's principal value of largest size. A coupling is the size of eQVzz/h, for the isotope's tabulated quadrupole moment Q (Stone, IAEA, INDC(NDS)-0833, 2021). A site's number counts its element's sites in the structure's order.", "Spin–orbit coupling is left out, which can move the gradients at and beside In. In our tests it moved some heavy elements' by next to nothing, and Bi's in Bi₂Se₃ by over half."], "values": {"sites": {"Y1": {"Vzz_1e21_V_per_m2": 3.79, "asymmetry": 0.72}, "Y2": {"Vzz_1e21_V_per_m2": 2.03, "asymmetry": 0.09}, "Cu1": {"Vzz_1e21_V_per_m2": 1.43, "asymmetry": 0.74, "Vzz_axis": "at 43° to its shortest bond (to In)", "isotope": "63Cu", "quadrupole_coupling_size_MHz": 7.59, "highest_NQR_line_MHz": 4.12}, "Cu2": {"Vzz_1e21_V_per_m2": -2.37, "asymmetry": 0.12, "Vzz_axis": "at 17° to its shortest bond (to Cu)", "isotope": "63Cu", "quadrupole_coupling_size_MHz": 12.6, "highest_NQR_line_MHz": 6.32}, "In1": {"Vzz_1e21_V_per_m2": 4.9, "asymmetry": 0.63, "isotope": "115In", "quadrupole_coupling_size_MHz": 91.4, "highest_NQR_line_MHz": 14.7}, "In2": {"Vzz_1e21_V_per_m2": 9.09, "asymmetry": 0.8, "isotope": "115In", "quadrupole_coupling_size_MHz": 170, "highest_NQR_line_MHz": 26.8}, "In3": {"Vzz_1e21_V_per_m2": 14.3, "asymmetry": 0.16, "isotope": "115In", "quadrupole_coupling_size_MHz": 267, "highest_NQR_line_MHz": 44.4}, "In4": {"Vzz_1e21_V_per_m2": 1.67, "asymmetry": 0.13, "isotope": "115In", "quadrupole_coupling_size_MHz": 31.2, "highest_NQR_line_MHz": 5.19}}}, "structure": {"cell": {"a": 16.519, "b": 4.431, "c": 10.25, "beta": 128.31}, "sites": [["Y", "2a", 0, 0, 0], ["Y", "4i", 0.3061, 0, 0.3212], ["Cu", "4i", 0.3456, 0, 0.7044], ["Cu", "4i", 0.5021, 0, 0.3022], ["In", "2c", 0, 0, 0.5], ["In", "4i", 0.1399, 0, 0.858], ["In", "4i", 0.1427, 0, 0.4111], ["In", "4i", 0.3515, 0, 0.9595]], "relaxed_in": "r²SCAN", "starting_structure": "a guess, made by putting other elements into another crystal's structure, and relaxing or resizing it with learned potentials"}, "ground_state": {"method": "r²SCAN", "program": "dft", "energy_above_hull_meV_per_atom": 68, "magnetic_order": "none"}, "notes_on_the_results": {"notes": ["By Löwdin's projections, Cu1's d orbitals hold 9.74 electrons, and dxy + dx²−y² − (dxz + dyz)/2 − dz² is −0.02, with z along the axis of Vzz; Cu2's d orbitals hold 9.76 electrons, and dxy + dx²−y² − (dxz + dyz)/2 − dz² is 0.00, with z along the axis of Vzz. These counts move charge from anions to cations, so they compare only between sites with like neighbours, and to about 0.03 electron. A positive imbalance makes Vzz more positive, but uneven p orbitals, which aren't counted, often outweigh it.", "At Y1, Y2, In1, In2, In3 and In4, a coarser mesh of k-points may change the gradient by up to a quarter, or by 0.04 × 10²¹ V/m² where it is small."]}, "run_times": {"this_property": ["r²SCAN single point with electric field gradients, 2 runs (14 atoms): 11 s (288 k-points) and 51 s (675 k-points) on 16 vCPUs.", "r²SCAN single point (14 atoms, 288 k-points): 38 s on 16 vCPUs (Intel Xeon).", "Together these used 27 vCPU-minutes."]}}